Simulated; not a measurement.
{"formula": "Sr6YRh(BO3)6", "space_group": "R-3", "property": "point defect", "of": {"defect": "Rh vacancy"}, "method": {"name": "r²SCAN supercell at one k-point, searched from several starting structures in PBEsol, corrected for its size, and set against HSE06's band edges", "program": "VASP 6.6.1, with our DFT code for the band edges and the permittivity, and pydefect 0.10.1 for the correction", "known_error": "This sort of defect wasn't checked systematically, but donors' levels deeper than 0.1 eV were 0.4 eV from measured ones on average, and anion vacancies' 0.6 eV, and localised holes were up to 0.8 eV too deep; formation energies were 0.5 eV off for Schottky and Frenkel pairs, nearly all in halides, and a like calculation of neutral oxygen vacancies was 0.8 eV off."}, "notes": ["Charges from +1 to −3 were calculated, in a supercell of 128 atoms whose images lie 12.2 Å apart. There, at one mean-value k-point, away from Γ, VASP relaxed 24 defect structures with PBEsol, and then, with r²SCAN, the best at each charge that the defect held. A relaxation stops, often at its first step in the second functional, once it is predicted to gain under 4 meV more in the first or 8 meV in the second, and that gain is counted. One that runs out of steps may have up to 50 meV left. The size correction (after Kumagai and Oba) uses a static permittivity of 10.1 to 10.3 by axis.", "The remaining notes are on the crystal's structure and ground state.", "In our tests on compounds of Rh, Ir, Pd, Pt or Au with oxygen or a halogen, the gap in r²SCAN was typically 30 to 50% narrower than HSE06's, which may itself be too wide."], "caution": "Some of these results are doubtful; see the notes after them.", "structure": {"cell": {"a": 12.231, "c": 9.116}, "sites": [["Sr", "18f", 0.0427, 0.4708, 0.3034], ["Y", "3a", 0, 0, 0], ["Rh", "3b", 0, 0, 0.5], ["B", "18f", 0.0562, 0.1928, 0.2408], ["O", "18f", 0.0071, 0.2631, 0.1873], ["O", "18f", 0.0322, 0.8726, 0.1534], ["O", "18f", 0.0419, 0.1631, 0.3895]], "relaxed_in": "r²SCAN", "starting_structure": "a calculated one from the Materials Cloud three-dimensional crystals database, as copied in the data set Massive Atomic Diversity"}, "values": {"host_band_gap_eV": 4.39, "stable_charges": [1, -2, -3], "further_charges_may_be_stable": true, "transition_levels": [{"charges": "+1/-2", "above_valence_band_eV": 0.53, "below_conduction_band_eV": 3.86}, {"charges": "-2/-3", "above_valence_band_eV": 1.42, "below_conduction_band_eV": 2.97, "kind": "hole localised at the defect"}], "formation_energy_with_fermi_level_at_valence_band_top_eV": {"+1": 4.7, "-1": 6.22, "-2": 6.3, "-3": 7.73}, "formation_energy_with_fermi_level_in_mid_gap_eV": 1.14, "growth_for_these_energies": {"favours_the_defect": "most", "chemical_potentials_from_elements_at_0_K_eV": {"Rh": -1.19}, "in_equilibrium_with": ["O₂ gas at 1000 K and 1 bar", "solid Sr₃(BO₃)₂ from the Materials Project", "solid SrB₂O₄ (structure by analogy)", "solid YBO₃ (structure by analogy)"]}, "opposite_growth": {"chemical_potentials_from_elements_at_0_K_eV": {"Rh": 0.0}, "in_equilibrium_with": ["elemental Rh"], "adds_to_formation_energy_eV": 1.19}, "unpaired_electrons": {"+1": 0, "-2": 1, "-3": 0}, "capture_of_a_carrier": {"charge_before": -2, "captures": "electron", "zero_phonon_line_eV": 2.97, "relaxation_energy_eV": 1.46, "mean_phonon_energy_meV": 80, "huang_rhys_factor": 18.3, "classical_barrier_to_nonradiative_capture_eV": 0.39, "emission_peak_if_radiative_eV": 1.51, "emission_width_at_300_K_eV": 0.84}}, "ground_state": {"method": "r²SCAN", "program": "our DFT code", "energy_above_hull_meV_per_atom": 0, "magnetic_order": "none"}, "notes_on_the_results": {"notes": ["Aligned by the mean electrostatic potential, HSE06's valence-band top lies 1.10 eV below r²SCAN's, and its conduction-band bottom 0.54 eV above r²SCAN's, whose gap is 2.75 eV with the supercell's settings. Unless it is said below, a deep level stays put while those edges move, so its depth changes by that edge's shift.", "The level (+1/−2) is where those two charges cross, but the charge 0 may be stable between them, since its hole might trap itself in so polar a crystal, and no distortion that would trap it was calculated. The charge of +1 may not be stable at all, since the state at a charge of 0 may lie lower. At the level (−2/−3) the hole is localised on a pair of O that were 2.37 Å apart. Its energy is taken from the orbital that it empties, in the distorted cell with that orbital filled, since r²SCAN would spread it out, and moves with the valence-band top from r²SCAN to HSE06.", "At a charge of −3, its 6 nearest O (at first 2.06 Å away) move about 0.4 Å outwards. At a charge of +1, one O atom nearby moves 2.4 Å, into the empty site, and then has 2 O at 1.47 Å. At a charge of −2 the defect has the localised hole. It is shared by two O, which close from 2.37 to 2.20 Å and hold 61% and 30% of its orbital.", "At a charge of −1 it or the atoms near it can rearrange, but the best such structure that was found misses being stable by 0.45 eV where it comes nearest: its 6 nearest O (at first 2.06 Å away) move by up to 0.5 Å outwards and 0.5 Å inwards, and two O have formed a bond of 1.49 Å.", "At a charge of −2 the defect can capture an electron from the conduction-band bottom, which frees 2.97 eV. The atoms then move, by 3.6 amu^½ Å in mass-weighted distance, and give 1.46 eV to phonons, so the emission peaks at 1.51 eV. Of that relaxation, 0.41 eV is the correction for the cell's size, mostly for the ions' polarisation beyond it. The motion and its forces are only those within the cell. By the forces that set off that motion, the phonons' mean energy is 80 meV, and so the Huang–Rhys factor is 18. That makes the band 0.80 eV wide at half its height in the cold, and 0.84 eV at 300 K. The two states' parabolas cross 0.39 eV up, which is the classical barrier to capture without light. Any error in HSE06's gap passes into these energies. Stiff modes rule the phonons' mean energy, so the Huang–Rhys factor is a lower bound. The electron is taken from its band's edge, though by this method it first traps itself in this crystal, by 1.42 eV, which would lower the zero-phonon line by as much. In our tests in GaN, this method's emission peaks were 0.15 to 0.9 eV too low.", "At a charge of +1, 0 and −1 at least one starting structure didn't settle, or rearranged the whole cell, and is left out. At a charge of −1 or above, the vacancy's holes can bond the anions around it in many ways. So further starting structures brought those anions together, or moved one towards the empty site. The most promising new structures, if any, were also relaxed in r²SCAN, and count where it finds them clearly lower. A still lower one isn't ruled out.", "These further numbers aren't settled. By r²SCAN's own states, at +1, −1 and −3, without the trapped one, (+1/−3) lies 0.76 eV above the valence-band top. With a calculated band mass of 9.7 free-electron masses, a hydrogen-like model would bind the hole at a charge of 0 by roughly 1.3 eV, though it doesn't hold for so tight an orbit.", "By this method a hole also traps itself in the perfect crystal, by 0.83 eV, so no more than the rest of its depth binds it to the defect.", "O₂ is taken as no richer than at 1000 K and 1 bar, and all else is at 0 K. With the Fermi level less than 1.82 eV below the conduction-band bottom its energy is below zero, so it would form until it had pushed the Fermi level back.", "The size correction reaches 1.9 eV, so the energy at a charge of −3 is less sure. Only the nearest neighbours are listed, so longer bonds may be left out. In such a compound of Rh, HSE06's gap may be too wide as well as too narrow, and the levels' depths err with it. The edges' error also passes into the formation energies of charged states, and of those with a shallow or localised carrier."]}, "run_times": {"this_property": ["Our DFT code, r²SCAN single point (32 atoms, 3×3×3 k-mesh): 12 s on 4 vCPUs (AMD EPYC).", "Our DFT code, HSE06 single point with band energies (32 atoms, 3×3×3 k-mesh, bands at 2 k-points): 1.7 min on 16 vCPUs (AMD EPYC).", "Our DFT code, r²SCAN single point with band energies (32 atoms, 4×4×4 k-mesh, bands at 4 k-points): 8 s on 16 vCPUs (AMD EPYC).", "Our DFT code, r²SCAN DFPT Γ-point phonons, permittivity and Born charges with their ground state (32 atoms, 54 k-points, further k-points of its own for the field's response): 95 s on 16 vCPUs (AMD EPYC).", "pydefect, finite-size charge corrections, 26 runs: 2 to 5 s each on 4 vCPUs, summing to 67 s.", "Its runs, timed or not, include those on the perfect crystal, and any on an element, but not those behind its hull of competing phases."]}}